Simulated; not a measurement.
{"formula": "Ba3Zn3Si2", "space_group": "Cmcm", "property": "electric field gradients and quadrupole couplings", "method": {"name": "r²SCAN", "program": "dft", "known_error": "In our tests on 74 crystals, 83 quadrupole couplings of various elements lay typically 10% from the measured ones, and within 25% four times in five, though small ones can be far off."}, "notes": ["The gradients are for atoms at rest. Vzz is the tensor's principal value of largest size. A coupling is the size of eQVzz/h, for the isotope's tabulated quadrupole moment Q (Stone, IAEA, INDC(NDS)-0833, 2021). A site's number counts its element's sites in the structure's order."], "caution": "Some of these results are doubtful; see the notes after them.", "values": {"sites": {"Ba1": {"Vzz_1e21_V_per_m2": 5.96, "asymmetry": 0.9, "isotope": "137Ba", "quadrupole_coupling_size_MHz": 34.0, "highest_NQR_line_MHz": 19.2}, "Ba2": {"Vzz_1e21_V_per_m2": -9.56, "asymmetry": 0.5, "isotope": "137Ba", "quadrupole_coupling_size_MHz": 54.5, "highest_NQR_line_MHz": 28.4}, "Zn1": {"Vzz_1e21_V_per_m2": 8.2, "asymmetry": 0.17, "Vzz_axis": "along a", "isotope": "67Zn", "quadrupole_coupling_size_MHz": 24.2, "highest_NQR_line_MHz": 7.21}, "Zn2": {"Vzz_1e21_V_per_m2": 10.3, "asymmetry": 0.23, "Vzz_axis": "at 87° to its shortest bond (to Si)", "isotope": "67Zn", "quadrupole_coupling_size_MHz": 30.4, "highest_NQR_line_MHz": 9.01}, "Si": {"Vzz_1e21_V_per_m2": 2.64, "asymmetry": 0.38}}}, "structure": {"cell": {"a": 4.346, "b": 12.567, "c": 16.914}, "sites": [["Ba", "4c", 0, 0.0357, 0.25], ["Ba", "8f", 0, 0.3441, 0.0909], ["Zn", "4c", 0, 0.7411, 0.25], ["Zn", "8f", 0, 0.0696, 0.0576], ["Si", "8f", 0, 0.3675, 0.6142]], "relaxed_in": "r²SCAN", "starting_structure": "a calculated one from the Alexandria database"}, "ground_state": {"method": "r²SCAN", "program": "dft", "energy_above_hull_meV_per_atom": 62, "magnetic_order": "none"}, "notes_on_the_results": {"notes": ["At Ba1, Ba2 and Si, a coarser mesh of k-points may change the gradient by up to a quarter, or by 0.04 × 10²¹ V/m² where it is small.", "Where the asymmetry is near 1, Vzz's sign and axis say little."]}, "run_times": {"this_property": ["r²SCAN single point with electric field gradients, 2 runs (16 atoms): 15 s (192 k-points) and 28 s (450 k-points) on 16 vCPUs (Intel Xeon)."]}}